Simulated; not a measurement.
{"formula": "Ti4Co2Ga5", "space_group": "P2/m", "property": "altermagnetism and spin splitting", "method": {"name": "r²SCAN", "program": "dft", "known_error": "Its classing of a given order agreed with a second analysis for all 137 antiferromagnets in our tests, so it is as sure as the calculated order and structure."}, "notes": ["In the calculated order, spins are opposed in all of the Co–Co pairs at 2.47 Å and in none at 2.95 Å. The real crystal's pattern can be another.", "The remaining notes are on the crystal's structure and ground state.", "r²SCAN puts the magnetic metals Cr, Fe and Co too low in energy beside many of their compounds, so one that has been made can seem unstable, most of all where that element is among its competing phases.", "r²SCAN can give a metal moments that are too large, or that the real one lacks, and can choose the wrong order."], "values": {"is_altermagnet": false, "largest_spin_moment_within_a_sphere_μB": 0.79}, "structure": {"cell": {"a": 6.665, "b": 2.948, "c": 8.34, "beta": 94.5}, "sites": [["Ti", "2m", 0.2758, 0, 0.5597], ["Ti", "2m", 0.3219, 0, 0.1372], ["Co", "2n", 0.4246, 0.5, 0.3597], ["Ga", "1b", 0, 0.5, 0], ["Ga", "2n", 0.046, 0.5, 0.3217], ["Ga", "2n", 0.3309, 0.5, 0.8515]], "relaxed_in": "r²SCAN", "starting_structure": "a calculated one from the Open Quantum Materials Database"}, "ground_state": {"method": "r²SCAN", "program": "dft", "energy_above_hull_meV_per_atom": 63, "magnetic_order": "antiferromagnetic"}, "notes_on_the_results": {"notes": ["It isn't an altermagnet, since a translation takes one spin's atoms to the other's, which makes the two spins' bands the same at every k-point. None of the orders that were searched is one."]}}